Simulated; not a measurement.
{"formula": "MnGeF4", "space_group": "Pmn2_1", "property": "effective masses", "method": {"name": "r²SCAN+U without spin–orbit coupling or phonons, as the bare bands' conductivity masses, averaged over each edge's carriers at 300 K", "program": "The DFT code and BoltzTraP2 26.3.1"}, "notes": ["A carrier's mass is the harmonic mean over directions.", "The distance to the next band is the least at one k-point, among the states within 0.1 eV of the edge.", "The moments are held in their order, which a real crystal may have lost at 300 K. Another order, even of nearly the same energy, can halve or double a heavy mass.", "These masses can depend strongly on the U, and with the same U two codes differed by a quarter in one of our tests. Real carriers in such a crystal may hop as small polarons, which are left out.", "The remaining notes are on the crystal's structure and ground state.", "In our tests on five chlorides and bromides, the gap in r²SCAN with a U was up to 1.5 eV too narrow. We have tested no fluoride, whose gap may be several eV too narrow.", "r²SCAN+U can choose the wrong magnetic order, or give one to a crystal that really has none."], "caution": "Some of these results are doubtful; see the notes after them.", "values": {"electron_mass_mₑ": 0.92, "electron_masses_by_direction_mₑ": {"along b": 0.83, "along a": 0.86, "along c": 1.1}, "electron_density_of_states_mass_mₑ": 1.2, "effective_density_of_conduction_states_at_300_K_per_cm3": 3.4e+19, "distance_to_the_next_conduction_band_of_its_spin_eV": 0.01, "hole_mass_mₑ": 3.2, "hole_masses_by_direction_mₑ": {"along b": 1.4, "along a": 7.4, "along c": 10}, "hole_density_of_states_mass_mₑ": 4.2, "effective_density_of_valence_states_at_300_K_per_cm3": 2.2e+20, "distance_to_the_next_valence_band_of_its_spin_eV": 0.0}, "structure": {"cell": {"a": 6.591, "b": 3.902, "c": 6.924}, "sites": [["Mn", "2a", 0, 0.0186, 0], ["Ge", "2a", 0, 0.5593, 0.4868], ["F", "2a", 0, 0.5205, 0.1002], ["F", "2a", 0, 0.7882, 0.7256], ["F", "4b", 0.2031, 0.8641, 0.3994]], "relaxed_in": "r²SCAN+U (U = 1.7 eV on Mn)", "starting_structure": "a calculated one from the Alexandria database"}, "ground_state": {"method": "r²SCAN+U", "program": "dft", "energy_above_hull_meV_per_atom": 107, "magnetic_order": "antiferromagnetic"}, "notes_on_the_results": {"notes": ["The magnetic cell is twice as large as the crystal's primitive cell. That folds the bands, so the next band can be the same one, brought from another wavevector.", "The remaining notes are on the crystal's structure and ground state.", "The crystal's relaxation moved far from the starting structure."], "on_the_method": {"known_error": "We have no test on magnets or on bands as narrow as its holes', whose masses depend strongly on the functional and the U, and whose real carriers often hop as small polarons."}}, "run_times": {"this_property": ["r²SCAN+U single point with band energies, 5 runs (24 atoms, 5×5×5 k-mesh, spin-polarised): from 39 s (bands at 55 k-points) to 2.4 min (bands at 269 k-points) on 16 vCPUs (AMD EPYC), summing to 7.7 min.", "BoltzTraP2, band interpolation and Boltzmann transport (24 atoms, 10 bands, 338 irreducible k-points): 11 s on 4 vCPUs (Intel Xeon).", "Together these used 2.1 vCPU-hours."]}}